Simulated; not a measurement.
{"material": "amorphous Zr₁O₁.₄₅N₀.₃₆ on Si", "family": "amorphous insulators on silicon, germanium and other cubic channels", "design": {"channel": "Si", "host": "Zr", "guest": null, "share": 0.4, "nitrogen": 0.2}, "what": "one periodic stack of partly crystallised Zr₁O₁.₄₅N₀.₃₆ and Si(001), with two interfaces", "formula": "Zr41N18O71Si88", "method": "A stack is periodic, with two abrupt interfaces on Si(001), and has no native oxide, interlayer, hydrogen or fixed charge. The insulator has just enough extra anions to take the electrons of the faces' cut bonds. The insulator was melted and quenched between the faces by the learned potential PET-MAD, with every mass set to 25 u, under restraints that keep the channel whole, its back bonds free of anions, the anions apart and the film unpolarised. Then r²SCAN relaxed it for up to about eight steps at one k-point, with the channel's inner planes held, and lined up the two sides by the potentials at their atoms. The insulator's edges are medians over 6 cells of the glass alone, which PET-MAD quenched and r²SCAN relaxed. They are from PBE0 with 1/ε∞ of exact exchange, in one snapshot of PET-MAD's zero-point and 300 K vibrations. The channel's edges are HSE06's at r²SCAN's lattice, with the valence edge raised as spin–orbit coupling raises r²SCAN's. The code is our DFT code, but for the channel's lattice and spin–orbit shift and the glass's ε∞, which are VASP's.", "check_against_measurements": {"summary": "This method failed its check, against internal photoemission from one group on 12 channels and photoemission from seven groups on silicon. Between channels, a change in the insulator's conduction edge over the channel's valence edge was 0.68 eV off (root mean square), where 0.5 was allowed and predicting no change gives 0.70. A change of insulator was 0.69 eV off for electrons, against 0.64, and 0.87 for holes, against 0.92. Without silica, both were about twice as far off as predicting no change. Against internal photoemission, the conduction edges of insulators other than silica lay 0.5 eV too low on silicon, on average, and 0.5 eV too high on germanium. Barriers for holes were 0.7 eV too high on average, and Al₂O₃'s and HfO₂'s on silicon 0.9 to 2.3 eV too high. Nine of the alloy channels weren't compared, SiGe among them. The channel's gap, which the barrier for electrons subtracts, is unchecked, as are the density, the permittivity and the bonds.", "properties": {}}, "caveats": ["The potential feels no long-range field, and it sets where the ions near the interface end up, and so the interface's dipole. Melting eight pairs again in r²SCAN moved their mean barriers by up to 0.7 eV, and the standard errors leave that out.", "A stack has a gap if r²SCAN gives it over 0.3 eV at its one k-point. The others are averaged in, and the mean is unsound if they are the majority.", "By our own rule, a cell is partly crystallised if its cations' strongest Bragg peak is over half a perfect crystal's. Glassy ones have 0.15 to 0.4 of it, and some lie between.", "The hybrid's gaps of these glasses can miss those of real films by about 2 eV either way. Silica's is 9.9 eV against a measured 8.9 (Afanas'ev and Stesmans, 2000)."], "why_null": "On silicon, melts by this potential put the conduction edges of Al₂O₃, AlN and ZrO₂ 0.9 to 1.7 eV below those from internal photoemission, so such melts' barriers are left null where the cations are mostly Al or mostly Zr.", "against_photoemission": "This very pair wasn't compared. In the check's ZrO₂ on Si, the insulator's conduction edge over the channel's valence edge is 0.57 eV below the median of 3 series of measurements (whose values span 1.0 eV), and the barrier for holes is 0.30 eV above the median of 3 series of measurements (whose values span 0.6 eV). Nitrogen moves the valence edge, and this design may miss by another amount.", "this_stack": {"electron_barrier_ev": null, "hole_barrier_ev": null, "r2scan_gap_at_one_k_point_ev": 0.771}, "mean_of_all_stacks": {"electron_barrier_ev": null, "hole_barrier_ev": null, "percent_with_a_gap": 100.0}, "partly_crystallised": true, "strongest_bragg_peak_of_the_cations": 0.582, "mean_atom_of_the_channel_faces": {"bonds_to_insulator_anions": 2.125, "bonds_to_insulator_cations": 0.0, "bonds_along_the_face": 0.0, "share_with_under_four_bonds": 0.0}, "largest_force_left_ev_angstrom": 0.104, "quench_ps": 13.8, "structure_from_learned_potential": {"lattice_angstrom": [[10.88, 0.0, 0.0], [0.0, 10.88, 0.0], [0.0, 0.0, 29.337]], "sites_fractional": [["Si", 0.0253, 0.0007, 0.467], ["Si", 0.2159, 0.2298, 0.4691], ["Si", 0.991, 0.4905, 0.4554], ["Si", 0.2876, 0.7791, 0.4668], ["Si", 0.5032, 0.988, 0.46], ["Si", 0.8254, 0.2607, 0.4874], ["Si", 0.5316, 0.4834, 0.4609], ["Si", 0.7379, 0.6905, 0.4812], ["Si", 0.1216, 0.3628, 0.4146], ["Si", 0.3792, 0.1375, 0.4215], ["Si", 0.1357, 0.8704, 0.4175], ["Si", 0.3824, 0.6158, 0.4234], ["Si", 0.6483, 0.3556, 0.4158], ["Si", 0.876, 0.121, 0.4248], ["Si", 0.6348, 0.858, 0.4194], ["Si", 0.8679, 0.6305, 0.4172], ["Si", 0.9928, 0.2415, 0.371], ["Si", 0.2554, 0.0065, 0.3725], ["Si", 0.0017, 0.7509, 0.3718], ["Si", 0.2515, 0.499, 0.3735], ["Si", 0.5035, 0.2533, 0.3713], ["Si", 0.7487, 0.9978, 0.3743], ["Si", 0.4988, 0.7466, 0.3726], ["Si", 0.7486, 0.4995, 0.3704], ["Si", 0.125, 0.125, 0.3245], ["Si", 0.375, 0.375, 0.3245], ["Si", 0.125, 0.625, 0.3245], ["Si", 0.375, 0.875, 0.3245], ["Si", 0.625, 0.125, 0.3245], ["Si", 0.875, 0.375, 0.3245], ["Si", 0.625, 0.625, 0.3245], ["Si", 0.875, 0.875, 0.3245], ["Si", 0.0, 0.0, 0.2781], ["Si", 0.25, 0.25, 0.2781], ["Si", 0.0, 0.5, 0.2781], ["Si", 0.25, 0.75, 0.2781], ["Si", 0.5, 0.0, 0.2781], ["Si", 0.75, 0.25, 0.2781], ["Si", 0.5, 0.5, 0.2781], ["Si", 0.75, 0.75, 0.2781], ["Si", 0.125, 0.375, 0.2318], ["Si", 0.375, 0.125, 0.2318], ["Si", 0.125, 0.875, 0.2318], ["Si", 0.375, 0.625, 0.2318], ["Si", 0.625, 0.375, 0.2318], ["Si", 0.875, 0.125, 0.2318], ["Si", 0.625, 0.875, 0.2318], ["Si", 0.875, 0.625, 0.2318], ["Si", 0.0, 0.25, 0.1854], ["Si", 0.25, 0.0, 0.1854], ["Si", 0.0, 0.75, 0.1854], ["Si", 0.25, 0.5, 0.1854], ["Si", 0.5, 0.25, 0.1854], ["Si", 0.75, 0.0, 0.1854], ["Si", 0.5, 0.75, 0.1854], ["Si", 0.75, 0.5, 0.1854], ["Si", 0.125, 0.125, 0.1391], ["Si", 0.375, 0.375, 0.1391], ["Si", 0.125, 0.625, 0.1391], ["Si", 0.375, 0.875, 0.1391], ["Si", 0.625, 0.125, 0.1391], ["Si", 0.875, 0.375, 0.1391], ["Si", 0.625, 0.625, 0.1391], ["Si", 0.875, 0.875, 0.1391], ["Si", 0.9991, 0.9988, 0.0932], ["Si", 0.2477, 0.2543, 0.0917], ["Si", 0.0007, 0.4975, 0.0931], ["Si", 0.2491, 0.755, 0.0896], ["Si", 0.493, 0.003, 0.0917], ["Si", 0.7395, 0.2624, 0.0925], ["Si", 0.4977, 0.5006, 0.0908], ["Si", 0.7469, 0.7556, 0.0934], ["Si", 0.1257, 0.3797, 0.0434], ["Si", 0.3638, 0.1262, 0.0438], ["Si", 0.1149, 0.8769, 0.0418], ["Si", 0.3814, 0.6311, 0.0437], ["Si", 0.6125, 0.378, 0.0391], ["Si", 0.8677, 0.1302, 0.0535], ["Si", 0.622, 0.8803, 0.0463], ["Si", 0.8709, 0.624, 0.0508], ["Si", 0.0005, 0.2328, 0.0053], ["Si", 0.2097, 0.032, 0.9961], ["Si", 0.0027, 0.7247, 0.0002], ["Si", 0.2356, 0.5278, 0.9986], ["Si", 0.5072, 0.2191, 0.9931], ["Si", 0.7313, 0.0291, 0.0048], ["Si", 0.5257, 0.7425, 0.9965], ["Si", 0.728, 0.5346, 0.0016], ["O", 0.1014, 0.5854, 0.771], ["O", 0.4878, 0.7487, 0.6888], ["Zr", 0.9098, 0.1192, 0.7209], ["Zr", 0.9471, 0.3253, 0.6373], ["Zr", 0.8857, 0.7762, 0.5637], ["O", 0.9009, 0.1902, 0.5286], ["Zr", 0.6044, 0.3029, 0.6454], ["O", 0.2525, 0.7616, 0.655], ["N", 0.6509, 0.658, 0.977], ["O", 0.7226, 0.1722, 0.6846], ["O", 0.0412, 0.5132, 0.893], ["N", 0.6315, 0.539, 0.5845], ["Zr", 0.473, 0.345, 0.7704], ["Zr", 0.9145, 0.0865, 0.9146], ["O", 0.3031, 0.7064, 0.7419], ["N", 0.4038, 0.7889, 0.8159], ["O", 0.9072, 0.1314, 0.6346], ["N", 0.3967, 0.8891, 0.4864], ["Zr", 0.5288, 0.8425, 0.5452], ["N", 0.1283, 0.6364, 0.9848], ["Zr", 0.8993, 0.3983, 0.9072], ["O", 0.2629, 0.2887, 0.8785], ["O", 0.6996, 0.6856, 0.7117], ["O", 0.8081, 0.5768, 0.8687], ["Zr", 0.3443, 0.12, 0.8974], ["O", 0.1601, 0.0478, 0.5863], ["Zr", 0.7229, 0.9407, 0.8238], ["O", 0.6323, 0.5827, 0.4843], ["O", 0.8159, 0.9519, 0.6986], ["O", 0.8534, 0.6066, 0.7684], ["Zr", 0.8424, 0.2477, 0.8122], ["N", 0.8723, 0.8685, 0.7961], ["Zr", 0.2148, 0.1435, 0.7123], ["Zr", 0.137, 0.2522, 0.8263], ["N", 0.1406, 0.0975, 0.4872], ["O", 0.0521, 0.2481, 0.694], ["O", 0.2882, 0.684, 0.888], ["O", 0.9829, 0.237, 0.8757], ["Zr", 0.4502, 0.4984, 0.5687], ["O", 0.5772, 0.032, 0.5085], ["O", 0.7947, 0.0806, 0.8615], ["Zr", 0.4218, 0.8947, 0.6561], ["O", 0.4295, 0.5025, 0.7376], ["O", 0.5175, 0.584, 0.8859], ["O", 0.2126, 0.7836, 0.5177], ["N", 0.9409, 0.746, 0.9451], ["Zr", 0.8455, 0.787, 0.7325], ["Zr", 0.1775, 0.8473, 0.7147], ["O", 0.8458, 0.9468, 0.5886], ["N", 0.9949, 0.128, 0.789], ["O", 0.6103, 0.6244, 0.7978], ["O", 0.2704, 0.5037, 0.828], ["O", 0.1771, 0.8685, 0.7847], ["O", 0.9028, 0.3958, 0.4891], ["O", 0.511, 0.2578, 0.7068], ["O", 0.7748, 0.3416, 0.6125], ["O", 0.7063, 0.3084, 0.5196], ["Zr", 0.5919, 0.0953, 0.7333], ["O", 0.0571, 0.7281, 0.5894], ["O", 0.4819, 0.3758, 0.8424], ["O", 0.4576, 0.1425, 0.7813], ["O", 0.2699, 0.0167, 0.9452], ["Zr", 0.2376, 0.6807, 0.811], ["N", 0.3249, 0.9721, 0.7158], ["O", 0.6687, 0.8149, 0.8774], ["O", 0.5647, 0.0009, 0.6748], ["O", 0.7045, 0.7982, 0.5216], ["Zr", 0.3585, 0.9795, 0.8019], ["Zr", 0.9818, 0.079, 0.5708], ["O", 0.4472, 0.2285, 0.9421], ["O", 0.0863, 0.2802, 0.5915], ["O", 0.4781, 0.4063, 0.5062], ["Zr", 0.276, 0.2247, 0.5902], ["O", 0.4511, 0.9913, 0.8662], ["O", 0.3635, 0.8882, 0.5878], ["O", 0.5907, 0.9101, 0.7709], ["N", 0.3708, 0.1248, 0.5437], ["N", 0.2231, 0.074, 0.8353], ["N", 0.6581, 0.3768, 0.7809], ["O", 0.7459, 0.1027, 0.7738], ["N", 0.9885, 0.3911, 0.8087], ["N", 0.4585, 0.3159, 0.5963], ["O", 0.0759, 0.0101, 0.7092], ["O", 0.5944, 0.8384, 0.612], ["O", 0.0735, 0.724, 0.8463], ["Zr", 0.5116, 0.7319, 0.7601], ["O", 0.2885, 0.4807, 0.9494], ["Zr", 0.2521, 0.7157, 0.5814], ["O", 0.8413, 0.6283, 0.5214], ["O", 0.0809, 0.5522, 0.4939], ["Zr", 0.3276, 0.5843, 0.6885], ["Zr", 0.759, 0.4778, 0.7307], ["O", 0.6324, 0.1395, 0.5977], ["Zr", 0.7321, 0.0213, 0.6371], ["N", 0.2492, 0.5285, 0.5797], ["Zr", 0.6302, 0.6526, 0.6433], ["Zr", 0.0445, 0.9638, 0.8202], ["Zr", 0.9833, 0.6231, 0.6461], ["Zr", 0.6403, 0.4833, 0.8416], ["O", 0.0224, 0.9672, 0.8878], ["O", 0.9611, 0.4805, 0.5905], ["O", 0.4325, 0.6875, 0.5474], ["O", 0.4628, 0.8039, 0.9512], ["Zr", 0.1103, 0.6703, 0.9153], ["O", 0.8098, 0.9939, 0.9593], ["O", 0.8064, 0.4982, 0.9546], ["O", 0.0062, 0.7505, 0.6998], ["N", 0.9217, 0.4726, 0.6855], ["O", 0.9849, 0.935, 0.5176], ["O", 0.6245, 0.1257, 0.9882], ["Zr", 0.3548, 0.4653, 0.8847], ["Zr", 0.1136, 0.4452, 0.5475], ["Zr", 0.4704, 0.7698, 0.8838], ["O", 0.6438, 0.4696, 0.6767], ["O", 0.8658, 0.3032, 0.742], ["Zr", 0.7774, 0.4664, 0.5574], ["O", 0.2909, 0.1791, 0.6554], ["N", 0.8239, 0.6909, 0.6224], ["Zr", 0.0544, 0.417, 0.7359], ["O", 0.2245, 0.3147, 0.5168], ["O", 0.0884, 0.1222, 0.9823], ["O", 0.7587, 0.3429, 0.868], ["O", 0.441, 0.5824, 0.6343], ["O", 0.2169, 0.2888, 0.7612], ["Zr", 0.9684, 0.5759, 0.8207], ["Zr", 0.5411, 0.2077, 0.5415], ["Zr", 0.7718, 0.6975, 0.9215], ["O", 0.9186, 0.2654, 0.9587], ["O", 0.167, 0.5016, 0.6843], ["Zr", 0.2546, 0.987, 0.5302]]}, "structure_after_r2scan": {"lattice_angstrom": [[10.88, 0.0, 0.0], [0.0, 10.88, 0.0], [0.0, 0.0, 29.337]], "sites_fractional": [["Si", 0.03, 0.996, 0.4646], ["Si", 0.2198, 0.2254, 0.4679], ["Si", 0.9935, 0.4854, 0.4543], ["Si", 0.2918, 0.7739, 0.4659], ["Si", 0.5047, 0.984, 0.4596], ["Si", 0.8223, 0.2578, 0.4832], ["Si", 0.5334, 0.4843, 0.4594], ["Si", 0.7364, 0.6952, 0.4759], ["Si", 0.1237, 0.3582, 0.4139], ["Si", 0.3829, 0.1356, 0.4215], ["Si", 0.1409, 0.8662, 0.4164], ["Si", 0.3827, 0.6116, 0.4224], ["Si", 0.6522, 0.3534, 0.4159], ["Si", 0.8802, 0.1157, 0.4238], ["Si", 0.635, 0.8552, 0.4188], ["Si", 0.8728, 0.6275, 0.4165], ["Si", 0.9921, 0.2402, 0.3703], ["Si", 0.2563, 0.0064, 0.3721], ["Si", 0.0026, 0.7506, 0.3711], ["Si", 0.2504, 0.4977, 0.3726], ["Si", 0.5047, 0.2539, 0.371], ["Si", 0.7491, 0.9963, 0.3738], ["Si", 0.4977, 0.7459, 0.3719], ["Si", 0.7493, 0.4997, 0.3699], ["Si", 0.125, 0.125, 0.3245], ["Si", 0.375, 0.375, 0.3245], ["Si", 0.125, 0.625, 0.3245], ["Si", 0.375, 0.875, 0.3245], ["Si", 0.625, 0.125, 0.3245], ["Si", 0.875, 0.375, 0.3245], ["Si", 0.625, 0.625, 0.3245], ["Si", 0.875, 0.875, 0.3245], ["Si", 0.0, 0.0, 0.2781], ["Si", 0.25, 0.25, 0.2781], ["Si", 0.0, 0.5, 0.2781], ["Si", 0.25, 0.75, 0.2781], ["Si", 0.5, 0.0, 0.2781], ["Si", 0.75, 0.25, 0.2781], ["Si", 0.5, 0.5, 0.2781], ["Si", 0.75, 0.75, 0.2781], ["Si", 0.125, 0.375, 0.2318], ["Si", 0.375, 0.125, 0.2318], ["Si", 0.125, 0.875, 0.2318], ["Si", 0.375, 0.625, 0.2318], ["Si", 0.625, 0.375, 0.2318], ["Si", 0.875, 0.125, 0.2318], ["Si", 0.625, 0.875, 0.2318], ["Si", 0.875, 0.625, 0.2318], ["Si", 0.0, 0.25, 0.1854], ["Si", 0.25, 0.0, 0.1854], ["Si", 0.0, 0.75, 0.1854], ["Si", 0.25, 0.5, 0.1854], ["Si", 0.5, 0.25, 0.1854], ["Si", 0.75, 0.0, 0.1854], ["Si", 0.5, 0.75, 0.1854], ["Si", 0.75, 0.5, 0.1854], ["Si", 0.125, 0.125, 0.1391], ["Si", 0.375, 0.375, 0.1391], ["Si", 0.125, 0.625, 0.1391], ["Si", 0.375, 0.875, 0.1391], ["Si", 0.625, 0.125, 0.1391], ["Si", 0.875, 0.375, 0.1391], ["Si", 0.625, 0.625, 0.1391], ["Si", 0.875, 0.875, 0.1391], ["Si", 0.9983, 0.9995, 0.0932], ["Si", 0.2478, 0.2546, 0.0913], ["Si", 0.0007, 0.499, 0.0927], ["Si", 0.2492, 0.7545, 0.0896], ["Si", 0.4933, 0.0041, 0.0918], ["Si", 0.7397, 0.2614, 0.0923], ["Si", 0.4983, 0.5002, 0.0909], ["Si", 0.7473, 0.7559, 0.0936], ["Si", 0.1253, 0.38, 0.0426], ["Si", 0.3664, 0.1284, 0.0432], ["Si", 0.1148, 0.8774, 0.0418], ["Si", 0.385, 0.6323, 0.0437], ["Si", 0.6137, 0.3779, 0.0387], ["Si", 0.8655, 0.1286, 0.0526], ["Si", 0.6231, 0.8823, 0.0467], ["Si", 0.8723, 0.6269, 0.0501], ["Si", 0.0015, 0.23, 0.0055], ["Si", 0.2126, 0.0317, 0.9977], ["Si", 0.004, 0.7277, 0.9987], ["Si", 0.2359, 0.5322, 0.9997], ["Si", 0.5066, 0.2239, 0.9913], ["Si", 0.7268, 0.0309, 0.0033], ["Si", 0.5314, 0.7433, 0.9969], ["Si", 0.7301, 0.5349, 0.0021], ["O", 0.1174, 0.5717, 0.7738], ["O", 0.4971, 0.7401, 0.6886], ["Zr", 0.9177, 0.1105, 0.7231], ["Zr", 0.9534, 0.3189, 0.6364], ["Zr", 0.8901, 0.776, 0.5579], ["O", 0.8994, 0.1859, 0.525], ["Zr", 0.613, 0.2953, 0.644], ["O", 0.2604, 0.749, 0.6551], ["N", 0.6553, 0.6584, 0.9771], ["O", 0.7296, 0.1654, 0.6834], ["O", 0.0393, 0.5048, 0.8932], ["N", 0.6373, 0.5344, 0.5819], ["Zr", 0.493, 0.3395, 0.7687], ["Zr", 0.9094, 0.0833, 0.9141], ["O", 0.3054, 0.6981, 0.7417], ["N", 0.4156, 0.7805, 0.8137], ["O", 0.9119, 0.1263, 0.6313], ["N", 0.4012, 0.8821, 0.4859], ["Zr", 0.5327, 0.8326, 0.544], ["N", 0.1301, 0.6399, 0.9862], ["Zr", 0.8996, 0.3945, 0.9086], ["O", 0.2619, 0.2747, 0.8785], ["O", 0.7143, 0.6727, 0.7095], ["O", 0.8123, 0.5731, 0.8684], ["Zr", 0.3443, 0.106, 0.8968], ["O", 0.1615, 0.041, 0.5839], ["Zr", 0.7238, 0.9327, 0.8239], ["O", 0.6313, 0.5866, 0.4817], ["O", 0.8242, 0.9453, 0.6978], ["O", 0.8697, 0.6001, 0.7675], ["Zr", 0.8401, 0.2439, 0.8121], ["N", 0.8771, 0.8633, 0.796], ["Zr", 0.2216, 0.1352, 0.7109], ["Zr", 0.1316, 0.2365, 0.827], ["N", 0.1426, 0.0942, 0.4865], ["O", 0.0576, 0.236, 0.6928], ["O", 0.2847, 0.7362, 0.8881], ["O", 0.9797, 0.2329, 0.8753], ["Zr", 0.4548, 0.4931, 0.5678], ["O", 0.5808, 0.025, 0.5079], ["O", 0.791, 0.0776, 0.8606], ["Zr", 0.4301, 0.8857, 0.6552], ["O", 0.4499, 0.5081, 0.7417], ["O", 0.5153, 0.5767, 0.8864], ["O", 0.215, 0.7777, 0.5163], ["N", 0.9517, 0.7413, 0.9422], ["Zr", 0.853, 0.7794, 0.7327], ["Zr", 0.185, 0.8373, 0.7147], ["O", 0.8492, 0.9441, 0.5853], ["N", 0.9966, 0.116, 0.7911], ["O", 0.6303, 0.6241, 0.7983], ["O", 0.2677, 0.5201, 0.847], ["O", 0.1835, 0.8604, 0.7851], ["O", 0.8999, 0.3937, 0.4866], ["O", 0.5202, 0.2519, 0.7055], ["O", 0.782, 0.3371, 0.6107], ["O", 0.7061, 0.3037, 0.5179], ["Zr", 0.5996, 0.0842, 0.7314], ["O", 0.0603, 0.7244, 0.5876], ["O", 0.4858, 0.3716, 0.8386], ["O", 0.4666, 0.1336, 0.7793], ["O", 0.274, 0.0121, 0.9468], ["Zr", 0.2434, 0.68, 0.8127], ["N", 0.3323, 0.9632, 0.7149], ["O", 0.6767, 0.8109, 0.8771], ["O", 0.573, 0.9924, 0.6725], ["O", 0.709, 0.7977, 0.5195], ["Zr", 0.3675, 0.9712, 0.801], ["Zr", 0.9839, 0.0774, 0.5669], ["O", 0.4442, 0.2473, 0.9399], ["O", 0.0907, 0.2747, 0.5899], ["O", 0.4789, 0.4097, 0.5048], ["Zr", 0.2822, 0.219, 0.5892], ["O", 0.4572, 0.9828, 0.8656], ["O", 0.3662, 0.8806, 0.5874], ["O", 0.5999, 0.9019, 0.769], ["N", 0.3747, 0.1183, 0.5427], ["N", 0.2314, 0.0614, 0.8361], ["N", 0.674, 0.3737, 0.7811], ["O", 0.75, 0.0983, 0.7728], ["N", 0.9953, 0.3804, 0.8074], ["N", 0.4656, 0.3081, 0.5949], ["O", 0.0836, 0.0019, 0.7107], ["O", 0.5941, 0.8249, 0.6106], ["O", 0.074, 0.7177, 0.8466], ["Zr", 0.5187, 0.7172, 0.7598], ["O", 0.2817, 0.4994, 0.9468], ["Zr", 0.254, 0.7116, 0.5805], ["O", 0.8429, 0.6266, 0.5186], ["O", 0.0836, 0.5449, 0.4934], ["Zr", 0.34, 0.5752, 0.6892], ["Zr", 0.7745, 0.473, 0.7293], ["O", 0.6395, 0.1329, 0.597], ["Zr", 0.7444, 0.0161, 0.6362], ["N", 0.2537, 0.5236, 0.5801], ["Zr", 0.6371, 0.644, 0.642], ["Zr", 0.0461, 0.9466, 0.822], ["Zr", 0.9804, 0.6243, 0.6423], ["Zr", 0.6446, 0.486, 0.8427], ["O", 0.0223, 0.9676, 0.8882], ["O", 0.9656, 0.4762, 0.5889], ["O", 0.4325, 0.6799, 0.5462], ["O", 0.471, 0.8072, 0.9518], ["Zr", 0.1278, 0.6577, 0.9155], ["O", 0.8051, 0.9887, 0.9582], ["O", 0.8084, 0.4969, 0.9551], ["O", 0.0123, 0.7448, 0.6987], ["N", 0.9396, 0.4687, 0.6844], ["O", 0.986, 0.9286, 0.5145], ["O", 0.6203, 0.1256, 0.9834], ["Zr", 0.3677, 0.4309, 0.8905], ["Zr", 0.1194, 0.44, 0.5466], ["Zr", 0.4697, 0.7678, 0.8853], ["O", 0.6588, 0.4601, 0.6757], ["O", 0.8747, 0.2953, 0.7407], ["Zr", 0.7838, 0.4628, 0.5543], ["O", 0.2981, 0.1672, 0.6536], ["N", 0.8264, 0.6912, 0.6188], ["Zr", 0.0687, 0.4054, 0.7364], ["O", 0.2292, 0.3096, 0.5159], ["O", 0.0943, 0.1235, 0.9831], ["O", 0.7596, 0.3412, 0.8679], ["O", 0.4531, 0.5671, 0.6354], ["O", 0.2148, 0.2746, 0.7627], ["Zr", 0.9779, 0.5652, 0.8219], ["Zr", 0.5484, 0.198, 0.5413], ["Zr", 0.7808, 0.6966, 0.9219], ["O", 0.9189, 0.259, 0.9586], ["O", 0.2007, 0.4657, 0.6899], ["Zr", 0.2577, 0.9827, 0.5285]]}, "definitions": "The barrier for holes is the channel's valence edge less the insulator's, and that for electrons is the insulator's conduction edge less the channel's. By our own rule, the glass's valence edge passes over one filled level for every 20 anions, which in oxides usually puts it 0.2 to 0.7 eV under the highest, and with nitrogen can put it further. Its conduction edge passes over up to as many empty levels that are spread over fewer than ten atoms.", "run_times": ["r²SCAN and HSE06 on the channel's crystal in our DFT code (8 atoms): 26 s on 16 vCPUs (Intel Xeon).", "melt, quench and vibrations of the glass with PET-MAD, 6 runs (101 atoms): 2,112 to 2,162 s each on 4 vCPUs (AMD EPYC).", "r²SCAN relaxation of the glass in our DFT code, 6 runs (101 atoms): 88 to 740 s each on 16 vCPUs (AMD EPYC).", "levels of the glass in our DFT code, once with HSE06 and twice with dielectric-dependent PBE0, 6 runs (101 atoms): 194 to 850 s each on 16 vCPUs (AMD EPYC, Intel Xeon).", "melt and quench of the insulator on the channel with PET-MAD, 10 runs (218 atoms): 672 to 1,365 s each on 16 vCPUs (AMD EPYC, Intel Xeon).", "r²SCAN relaxation of the stack in our DFT code, 10 runs (218 atoms): 125 to 388 s each on 16 vCPUs (AMD EPYC, Intel Xeon)."]}